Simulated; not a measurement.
{"formula": "La2Au3Zn4In", "space_group": "P-4m2", "property": "optical response and colour of a metal", "method": {"name": "r²SCAN", "program": "dft", "known_error": "In our tests on 21 metals, its reflectance near 633 nm missed the measured one by 4 percentage points in the median, but by 19 to 28 in copper, TiN and AuAl₂, and in an earlier test by 38 in VN."}, "notes": ["The spectrum is that of independent particles, without local fields or spin–orbit coupling. The free electrons' damping isn't calculated, but taken as 0.1 eV. The transitions between bands are smeared by 0.1 eV, and their lifetimes, which would smooth peaks and dips, are left out.", "A reflectance is a flat surface's at normal incidence, and the colour is that of its mirror reflection in daylight. They and ε are means over polarisations. The film is free-standing and has that mean ε, and the sunlight is AM1.5G. The sphere is far smaller than the wavelength, and a value for a range is a mean over photon energy.", "r²SCAN puts the filled d bands of Au too high, so any transitions from them begin too low, in a true metal by some tenths of an eV. r²SCAN misplaces the f levels of La, so the transitions from or to them are unreliable.", "The lowest plasmon is taken as the first energy at which ε₁ rises through zero with an ε₂ under 2, or under 5 if that zero is sharp. The strongest peak of energy loss can lie far higher. Over 8 eV ε₁ often grazes zero, so the plasmon can be many eV wide, and another zero could have counted. Its energy hasn't been tested against measurement."], "structure": {"cell": {"a": 4.352, "c": 11.136}, "sites": [["La", "2g", 0, 0.5, 0.2579], ["Au", "1a", 0, 0, 0], ["Au", "2g", 0, 0.5, 0.6307], ["Zn", "1c", 0.5, 0.5, 0.5], ["Zn", "1d", 0, 0, 0.5], ["Zn", "2g", 0, 0.5, 0.8595], ["In", "1b", 0.5, 0.5, 0]], "relaxed_in": "r²SCAN", "starting_structure": "a calculated one from the Alexandria database"}, "values": {"unscreened_plasma_energy_of_free_electrons_eV": 4.68, "least_unscreened_plasma_energy_over_polarisations_eV": 3.18, "polarisation_of_plasmon_and_onset": "across c", "lowest_plasmon_eV": 11.49, "interband_onset_eV": null, "reflectance_percent": {"450 nm": 47, "550 nm": 56, "633 nm": 62, "650 nm": 63}, "permittivity_at_633_nm": {"ε1": -7.4, "ε2": 13}, "interband_ε2": {"0.5 eV": 87, "0.75 eV": 46, "1 eV": 35, "1.25 eV": 22, "1.5 eV": 19, "2 eV": 13, "3 eV": 9.0, "5 eV": 7.9}, "plasmonic_quality_−ε1/ε2_at_633_nm": 0.57, "colour_CIELAB": {"L*": 80, "a*": 0, "b*": 9, "C*": 9}, "sunlight_absorbed_by_an_opaque_piece_percent": 35, "daylight_through_a_10_nm_film_percent": 34, "width_of_hyperbolic_range_eV": 0.0, "absorption_of_a_small_sphere_in_water_um2_per_um3": {"400 to 700 nm": 24, "700 to 1350 nm": 5.0}, "mean_interband_ε2_from_800_to_2500_nm": 37}, "ground_state": {"method": "r²SCAN", "program": "dft", "energy_above_hull_meV_per_atom": 15, "magnetic_order": "none"}, "notes_on_the_results": {"notes": ["The free electrons' plasma energy is 4.68 eV (5.3 across c and 3.2 along c). The plasmon is given for light polarised across c, where the crystal conducts best. With the transitions between bands, the lowest plasmon lies at 11.49 eV, where that polarisation's ε₁ rises through zero and ε₂, with the free electrons' part, is 1.2.", "For light polarised across c, the ε₂ of the transitions between bands is already over 1 at 0.3 eV, the lowest energy that is looked at, so no onset is given. A clear window, in which it stays under 1 just above the plasmon, is looked for only where the plasmon lies under 5 eV.", "At 633 nm, depending on the polarisation, it reflects 64% across c and 58% along c, a contrast of 6 points.", "The absorption of a small sphere of it in water has no strong, clear peak between 0.5 and 5 eV, but rises to 68 μm² per μm³ by 5 eV. The sphere's plasmon needs ε₁ near −3.5 and a small ε₂.", "From 3.27 eV to 4.14 eV, ε₁ is negative for one polarisation and positive for another. But to count as hyperbolic it has to be larger in size than ε₂ in both, and no such range is 0.05 eV wide. Within that stretch it comes nearest at 3.72 eV, where ε is −1.6 + 9.1i across c and 0.62 + 9.1i along c."]}, "run_times": {"this_property": ["r²SCAN single point with independent-particle optics (10 atoms, 294 k-points, 147-point k-mesh for the optics, 159 bands, k·p interpolation between the k-points): 98 s on 4 vCPUs (AMD EPYC)."]}}